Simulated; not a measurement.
{"property": "capture of carriers at a defect's level", "host": "Hf₀.₅Zr₀.₅O₂ in hafnia's polar orthorhombic form, with Hf and Zr in alternate (001) planes", "formula": "HfZrO4", "space_group": "Pc", "defect": "Al on a site of Zr next to N on a site of O", "symbol": "Al_Zr–N_O", "level": "(+2/+1)", "lies_on": "site 1 of O's 4 kinds (1 Hf and 2 Zr at a mean 2.11 Å in the crystal)", "method": "Every value is calculated by DFT, and not measured, in our plane-wave PAW DFT code. Each is under its method's name: the screened hybrid HSE06; DD-r²SCAN, which is r²SCAN with a share of 1/ε∞ = 0.205 of unscreened exact exchange; the middle-range hybrid HISS; or plain r²SCAN, whose gap is too narrow. The cell has 144 sites, on r²SCAN's lattice, with one mean-value k-point and smooth cutoffs centred on 510 eV (HSE06 and HISS) and 540 eV (DD-r²SCAN and r²SCAN). Each charge's start came from a search of many sites, shapes and spins in r²SCAN and HSE06, on an earlier build. HSE06 relaxed those starts. To find two states that a downhill path joins, one charge's structure is then given the other charge and relaxed. Each method relaxed both states at those spins, and followed each along the line through the minima, with closed shells kept unpolarised. Lower electronic states were searched for at both minima's structures, and not at the other points. The points take a looser SCF tolerance than the default, which moved a test's energy by under 0.2 meV. Where the carrier leaves its orbital on the defect, the difference of the two curves is extended as a straight line. Levels have Kumagai and Oba's correction (Phys. Rev. B 89, 195205), and count from that method's own band edges. The ions beyond the cell are added, as a second vibration that a point charge displaces, to the relaxation energies, Huang–Rhys factors, light, barriers and cross-sections. Cross-sections follow Alkauskas, Yan and Van de Walle (Phys. Rev. B 90, 075202), on each method's anharmonic curves. All take HSE06's electron–phonon coupling with the bands within 26 meV of the edge, uncorrected for the cell's charge, and a point charge's Sommerfeld factor at HSE06's harmonic mean mass. That analysis is by our own code. There is no spin–orbit coupling, dispersion term, vibrational entropy or narrowing of the gap by vibrations.", "lab_check": {"result": "This kind missed most of the marks that were set before it was compared with measurements. Only its levels passed. The figures are HSE06's, mostly for Si, Ge and GaN, and no gate oxide or silicon nitride was checked.", "levels": "Passed in HSE06 and DD-r²SCAN, and missed in the other two. 55 of 57 were found, and missed by 0.13 eV on average (10% of the gap), and by up to 0.67. DD-r²SCAN's missed by 0.13, HISS's by 0.18 and r²SCAN's by 0.28. Differences within a host missed by 0.14 eV, which is 90% of their mean size, though those over 0.2 eV had the right sign in 93% of pairs. The only three in oxides (Ga₂O₃ and ZnO) were all about 0.4 eV too shallow (34 to 71% of their depth). HSE06's gaps of GaN and AlN are 8% too narrow, and the other hybrids' 5 to 16% too wide. Oxides' gaps may be further off.", "relaxation_energies": "Missed. 20 were too large by 0.17 eV on average (53% of the measured mean), as an offset and not a factor, and the other hybrids' were larger still. In GaN about 0.07 eV of that comes from how the measured ones are defined. Changes within a host were good to 28%, and those over 0.1 eV had the right sign in 96% of pairs. Ten phonon energies were 37% too low, largely as they leave out the ions beyond the cell.", "light": "Missed. All 16 energies were too low, by 0.45 eV on average (17%; DD-r²SCAN's missed by 12% and HISS's by 11%) and by up to 1.3 in ZnO, though changes over 0.2 eV within a host all had the right sign. Ten widths in GaN were within 11% on average, but their order was unreliable.", "cross_sections": "Missed badly. 30 of 44 got a value. The 16 that release under three times their relaxation energy were off by a median factor of 10, and by up to 10⁵. The other 14 were off by a median factor of about 6,000, and by up to 10¹⁰ or more, nearly all too low, as were all 7 at attractive centres.", "barriers": "Missed. The cross-sections' own had a value for only 11, which missed by 0.02 eV on average, or as much as their size. Of the 16 classical barriers on the curves, 8 were under 0.1 eV, and the rest were 0.12 to 2.3 eV. So a high barrier or a small cross-section here doesn't show that the real capture is slow."}, "known_error": "A random sample, of 69 levels of 25 defects, was repeated in HSE06 in a cell about twice as large, at one k-point. In gaps over 2 eV the levels moved by 0.3% of the gap on average, the relaxation energies by 1.5% of their mean and the barriers by 5% of theirs. In narrower gaps those were 1.3%, 7% and 27%, the last mostly in a few cases. Cross-sections typically moved under twofold, but at worst by over 10⁵ (in Ge). By the later, fuller set of those repeats, about one in nine distances between the minima, and one in seven Huang–Rhys factors, moved by 10% or more. Searching 26 crossings in all coordinates changed their barriers by about 20% of their mean, and lowered 5 by over 0.1 eV. In a small cell, VASP's HSE06 repeated 172 sums of the two relaxation energies to 0.3% of their mean in the wider gaps, and to 0.5% in the narrower. In one more it ended in another electronic state, and was 55% higher. A barrier that rests on an extended curve is rough. Searching 61 defects again, with three times the random moves, found a lower state at 7 of their 183 stable charges (4%).", "definitions": "Q is the mass-weighted distance along the straight line from the higher charge's minimum (x = 0) to the lower's (x = 1). A charge's relaxation energy is its energy at the other's structure above its own minimum. Its phonon energy is from the cell's curvature along Q about that minimum, and its Huang–Rhys factor counts the phonons in its relaxation. A barrier on the curves is the least classical energy at which the two states meet, with the carrier at its band's edge. Tunnelling or a crossing off the line can make a real activation energy far lower, and a repulsive centre's field adds to it. Marcus's is (released − λ)²/4λ, for the mean relaxation energy λ, where the two are within twofold. A capture is inverted if it releases more than the final charge's relaxation energy. Light's energies are vertical ones, between the level and that band's edge. They're given where they lie in the gap and both charges keep the carrier on the defect, and don't show that it glows. A width is at half height, for a Gaussian. It takes one vibration along the line for all those in the cell, and so is narrower than they would give wherever soft and stiff ones both take part. A cross-section is for direct capture by many phonons alone, into one final structure, and is the coefficient over √(3kT/m), with the density-of-states mass. It leaves out capture through excited or hydrogen-like states, other vibrations, Auger capture and light, so a real one can be far larger. The carrier is taken to be in its band, though many oxides trap holes by themselves. A host's atom between the sites, with an empty site beside it, has sometimes just swung aside by about 1 Å, with its bonds whole. A small v is a vacancy.", "notes_with_values_in_HSE06_unless_they_name_another_method": ["In this host HSE06 traps a hole with no defect, about 0.35 eV from its band's edge. So a defect binds one only by as much as its level is deeper than that.", "Some of these results are doubtful; see the notes after them."], "band_gap_eV": {"HSE06": 5.62, "DD-r²SCAN": 6.33, "HISS": 6.49, "r²SCAN": 4.47}, "level_above_valence_band_eV": {"HSE06": 2.11, "DD-r²SCAN": 2.26, "HISS": 2.61, "r²SCAN": 1.17}, "distance_between_the_minima_u½Å": {"HSE06": 5.52, "DD-r²SCAN": 5.51, "HISS": 5.5, "r²SCAN": 5.5}, "longest_move_of_an_atom_Å": {"HSE06": 0.91, "DD-r²SCAN": 0.91, "HISS": 0.91, "r²SCAN": 0.91}, "part_of_each_relaxation_energy_from_ions_beyond_the_cell_eV": 0.29, "states": [{"charge": 2, "net_spin_μB": 0, "structure_in_HSE06": "One Al lies 0.77 Å from a 7-fold site of Zr, with 4 O at 1.80 to 1.91 Å and 1 N at 1.89 Å. One N lies between the sites, with 2 O at 1.46 Å, 1 Al at 1.89 Å and 1 Zr at 2.88 Å. A 3-fold site of O is empty, 2.67 Å from the Al and 1.63 Å from the N. Those two atoms are 1.89 Å apart.", "relaxation_energy_eV": {"HSE06": 2.37, "DD-r²SCAN": 2.4, "HISS": 2.71, "r²SCAN": 1.83}, "phonon_energy_meV": {"HSE06": 80, "DD-r²SCAN": 80, "HISS": 88, "r²SCAN": 71}, "Huang_Rhys_factor": {"HSE06": 29.0, "DD-r²SCAN": 30.0, "HISS": 31.0, "r²SCAN": 25.0}}, {"charge": 1, "net_spin_μB": 1, "structure_in_HSE06": "One Al lies 0.60 Å from a 7-fold site of Zr, with 4 O at 1.81 to 1.97 Å and 1 N at 1.93 Å. One N lies between the sites, with 1 O at 1.38 Å, 1 Al at 1.93 Å and 1 Hf at 2.42 Å. A 3-fold site of O is empty, 2.51 Å from the Al and 1.16 Å from the N. Those two atoms are 1.93 Å apart.", "relaxation_is_a_rough_one_from_an_extended_curve_in": "HSE06, DD-r²SCAN, HISS and r²SCAN", "relaxation_energy_eV": {"HSE06": 4.41, "DD-r²SCAN": 4.4, "HISS": 5.03, "r²SCAN": 4.01}, "phonon_energy_meV": {"HSE06": 36, "DD-r²SCAN": 36, "HISS": 38, "r²SCAN": 35}, "Huang_Rhys_factor": {"HSE06": 120.0, "DD-r²SCAN": 120.0, "HISS": 130.0, "r²SCAN": 110.0}}], "electron_capture": {"reaction": "Al_Zr–N_O(+2) + e⁻ → Al_Zr–N_O(+1)", "centre": "attractive", "energy_released_eV": {"HSE06": 3.51, "DD-r²SCAN": 4.07, "HISS": 3.89, "r²SCAN": 3.3}, "barrier_rests_on_an_extended_curve_in": "HSE06, DD-r²SCAN, HISS and r²SCAN", "barrier_on_the_curves_eV": {"DD-r²SCAN": 0.02, "HISS": "0.0 to 0.1, by where the extension begins", "r²SCAN": 0.07}, "Marcus's_barrier_eV": {"HSE06": 0.0, "DD-r²SCAN": 0.03, "HISS": 0.0}, "no_cross_section": "No usable electron–phonon coupling was obtained."}, "hole_capture": {"reaction": "Al_Zr–N_O(+1) + h⁺ → Al_Zr–N_O(+2)", "centre": "repulsive", "energy_released_eV": {"HSE06": 2.11, "DD-r²SCAN": 2.26, "HISS": 2.61, "r²SCAN": 1.17}, "barrier_on_the_curves_eV": {"HSE06": 0.04, "DD-r²SCAN": 0.01, "HISS": 0.01}, "Marcus's_barrier_eV": {"HSE06": 0.12, "DD-r²SCAN": 0.1, "HISS": 0.1}, "no_cross_section": "No usable electron–phonon coupling was obtained."}, "agreement_between_methods": {"the_level_lies": {"in the gap's lower half": "HSE06, DD-r²SCAN, HISS and r²SCAN"}, "the_lower_barrier_on_the_curves_is": {"the hole's": "HSE06", "neither, within 0.05 eV or both too high": "DD-r²SCAN", "the electron's": "r²SCAN"}, "the_electron's_capture_is": {"not inverted": "HSE06, DD-r²SCAN, HISS and r²SCAN"}, "the_hole's_capture_is": {"not inverted": "HSE06, DD-r²SCAN, HISS and r²SCAN"}, "range_of_λ_among_the_hybrids_as_percent_of_its_mean": 14}, "atoms_in_HSE06": {"orbital_that_takes_the_carrier": "By Löwdin's projections at x = 0.5 and one k-point, which can make like atoms differ, it has 55% on N1 (mostly p), 19% on O2 (mostly p) and 10% on O1 (mostly p), and 1% on the half of the atoms that is furthest from the defect.", "bonds_and_near_distances_that_change_most_Å_from_+2_to_+1": ["O2–N1 1.458 → 2.848", "Hf1–N1 3.336 → 2.423", "Hf2–N1 3.042 → 3.692", "O1–Hf1 3.381 → 2.956", "Hf4–N1 3.415 → 3.051", "Hf3–O2 2.241 → 2.002"], "columns": "atom | place at x = 0, in Å from the defect's middle | move to x = 1, in Å | moments at x = 0 and 1, in μB | Bader charges likewise", "nearest_atoms": ["Al1 | -0.08 1.43 0.20 | -0.01 -0.17 0.00 | 0.00 0.02 | 2.56 2.56", "N1 | -0.58 -0.39 0.32 | 0.20 -0.11 -0.88 | 0.00 0.70 | -0.37 -0.63", "O1 | -1.88 -0.37 -0.33 | 0.13 -0.13 -0.29 | 0.00 0.13 | -0.95 -0.91", "O2 | -0.84 -0.47 1.75 | 0.06 0.11 0.50 | 0.00 0.02 | -0.95 -1.33", "O3 | 1.16 1.74 1.47 | 0.00 -0.05 -0.04 | 0.00 0.00 | -1.49 -1.50", "O4 | -1.24 2.07 -1.07 | 0.01 -0.04 -0.01 | 0.00 0.01 | -1.50 -1.49", "O5 | 1.35 1.68 -1.04 | 0.02 0.03 -0.02 | 0.00 0.01 | -1.48 -1.46", "O6 | -1.37 2.07 1.45 | 0.01 -0.07 -0.04 | 0.00 0.00 | -1.47 -1.48", "O7 | 1.38 -3.09 -1.05 | 0.01 -0.02 0.01 | 0.00 0.00 | -1.41 -1.40", "Hf1 | 0.08 -2.11 -2.46 | -0.03 0.08 0.07 | 0.00 0.01 | 2.76 2.76", "Zr1 | 2.58 -2.05 0.32 | 0.00 -0.01 -0.01 | 0.00 0.01 | 2.72 2.71", "O8 | 3.17 -0.35 -0.53 | 0.00 0.01 0.00 | 0.00 0.00 | -1.37 -1.37", "O9 | 1.82 -1.00 1.97 | 0.03 -0.01 0.00 | 0.00 0.00 | -1.37 -1.37", "O10 | 0.65 4.00 -0.49 | 0.01 0.03 -0.02 | 0.00 0.00 | -1.38 -1.37", "O11 | -0.74 -0.34 -2.98 | -0.06 -0.01 -0.17 | 0.00 0.03 | -1.37 -1.35", "Hf2 | 0.16 -2.08 2.74 | -0.03 0.07 0.03 | 0.00 0.00 | 2.80 2.77", "Hf3 | -2.51 0.70 2.69 | 0.06 -0.06 0.05 | 0.00 0.00 | 2.80 2.78", "Hf4 | -2.46 0.70 -2.32 | -0.03 0.03 -0.08 | 0.00 0.02 | 2.80 2.79"]}, "curves_in_HSE06": {"columns": "x | Q in u½Å | the cell's energy in eV above its own minimum, of Al_Zr–N_O(+2) | of Al_Zr–N_O(+1). Brackets mark a point that the curve leaves out, as one charge's electrons are changing their state there or before it, and a dash one that wasn't obtained.", "points": ["-0.26 | -1.43 | 2.678 | (5.950)", "-0.21 | -1.15 | 1.457 | (4.730)", "-0.15 | -0.83 | 0.620 | (3.893)", "-0.12 | -0.66 | 0.351 | (3.625)", "0.00 | 0.00 | 0.000 | (3.257)", "0.12 | 0.69 | 0.186 | (3.047)", "0.25 | 1.38 | 0.533 | 2.266", "0.38 | 2.07 | 0.886 | 1.524", "0.50 | 2.76 | 1.202 | 0.969", "0.62 | 3.45 | 1.471 | 0.558", "0.75 | 4.14 | 1.697 | 0.260", "0.88 | 4.83 | 1.892 | 0.069", "1.00 | 5.52 | 2.085 | 0.000", "1.18 | 6.51 | 2.467 | 0.171", "1.33 | 7.35 | 3.006 | 0.632", "1.48 | 8.16 | 3.835 | 1.433", "1.62 | 8.95 | 5.044 | 2.638"]}, "host_crystal": {"primitive_cell_Å": ["0.0000 5.0511 0.0000", "-0.0077 0.0000 5.0781", "5.2654 0.0000 -0.0080"], "supercell_matrix": [[-2, 1, -1], [1, -2, -1], [-1, -2, 1]], "nearest_image_Å": 12.5, "means_over_directions_in_r²SCAN": {"optical_permittivity": 4.88, "static_permittivity": 23.6, "mean_longitudinal_optical_phonon_meV": 83}, "masses_of_one_band_and_valley_in_HSE06": {"electron": {"density_of_states": 1.8, "harmonic_mean": 1.8}, "hole": {"density_of_states": 2.5, "harmonic_mean": 1.7}}}, "notes_on_the_results": {"notes_with_values_in_HSE06_unless_they_name_another_method": ["In Al_Zr–N_O(+2), N has left its site.", "Al_Zr–N_O(+2) is never the lowest charge (a negative U), by at least 0.02 eV: +3 and +1 are equal at 2.05 eV from the valence band's edge.", "At the other charge's structure Al_Zr–N_O(+2) has a lower electronic state than the one whose values are given: by 0.27 eV in HSE06 (net spin 2 μB), 0.44 eV in DD-r²SCAN (net spin 2 μB), 0.41 eV in HISS (net spin 2 μB) and 0.30 eV in r²SCAN (net spin 2 μB).", "This Al_Zr–N_O(+1) lies 0.07 eV above the lowest that was found at that charge, and so is metastable. The level between the two charges' lowest states is at 2.03 eV from the valence band's edge.", "In Al_Zr–N_O(+1), N has left its site.", "In HSE06, DD-r²SCAN, HISS and r²SCAN an atom moves by over 0.6 Å, so one straight vibration describes the change only roughly."]}, "run_times": ["HSE06 relaxation and search for lower electronic states in our DFT code, 4 runs (144 atoms): 28 to 48 s each on one H100.", "HSE06 in our DFT code: both charges' relaxations, the points of both curves, and the searches for lower electronic states (144 atoms): 374 s on one H100.", "HSE06 relaxation of the perfect supercell, and band edges in the primitive cell, in our DFT code (144 atoms): 24 s on one H200.", "DD-r²SCAN in our DFT code: both charges' relaxations, the points of both curves, and the searches for lower electronic states (144 atoms): 415 s on one H100.", "DD-r²SCAN relaxation of the perfect supercell, and band edges in the primitive cell, in our DFT code (144 atoms): 24 s on one H200.", "HISS in our DFT code: both charges' relaxations, the points of both curves, and the searches for lower electronic states (144 atoms): 541 s on one H100.", "HISS relaxation of the perfect supercell, and band edges in the primitive cell, in our DFT code (144 atoms): 34 s on one H200.", "r²SCAN in our DFT code: both charges' relaxations, the points of both curves, and the searches for lower electronic states (144 atoms): 2,000 s on 32 vCPUs (AMD EPYC 9755).", "r²SCAN relaxation of the perfect supercell, and band edges in the primitive cell, in our DFT code (144 atoms): 17 s on 32 vCPUs (AMD EPYC)."]}